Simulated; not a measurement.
{"material": "Pm-3m ScPt(110) on P6₃/mmc CrSb(10-10)", "family": "joints between two conductors", "design": {"substrate": "CrSb", "film": "ScPt", "fit": 1}, "method": "One abrupt interface between two stoichiometric slabs in vacuum, at 0 K, with the film strained to the substrate. Indices are on the axes of each space group's standard setting. Each crystal was relaxed beforehand in r²SCAN+rVV10 in VASP. The learned potential PET-MAD ranked its faces and endings, and with D3 chose the arrangement, and but for magnetic metals and some other magnets set the film's thinning and inner displacements and each slab's far face, which DFT holds as they are. r²SCAN+rVV10 in our DFT code (PAW, 480 eV, dipole correction) relaxed up to 6 Å on each side of the interface, and the same atoms of each slab alone, for up to three pairs of endings. The values are those of the pair with the highest work of separation less the cost of its two cuts, which is the potential's less what the bare slabs gain in DFT.", "check_against_measurements": {"summary": "The works were compared with published values for 30 pairs. The 6 pairs of solid elements, whose values rest on estimated surface energies, were 0.27 J/m² off (root mean square), but the 24 of a metal on a carbide, nitride or boride, mostly measured as liquid drops and then raised by 28% (the median by which the solid metals' calculated surface energies exceed their liquids' measured surface tensions), were 1.3 J/m² too high on average, and their differences hardly beat predicting none (1.15 against 1.26 J/m²). The work functions of 41 faces, nearly all of elements, were 0.31 eV off, and 0.11 eV too low on average. Works between other compounds, and the distance, are unchecked. About a fifth of the library was added after this comparison: most of its magnets, ordered alloys and semimetals, every crystal of over 24 atoms, and those with Pr, Nd or a noble gas.", "properties": {"work of separation": {"bar": "missed, with an error in a change of 1.18 J/m², against a bar of 0.45 and 1.44 for predicting no change", "least_change_taken_as_resolved": "1.45 J/m²"}, "contact potential": {"bar": "missed, with an error in a change of 0.41 eV, against a bar of 0.30 and 0.82 for predicting no change", "least_change_taken_as_resolved": "0.45 eV"}}}, "warnings": ["r²SCAN often makes a magnetic metal's moments too large, as it may CrSb's.", "Nothing tests how far the two crystals would react in time, or whether this interface could be grown. Other faces, endings or oxygen contents can give very different values."], "substrate": {"formula": "CrSb", "space_group": "P6_3/mmc", "lattice_lengths_A": [4.161, 4.161, 5.501], "face": "(10-10)", "cells_in_the_ending": 1, "outer_planes_before_relaxing": "Sb, Cr₂ at 1.2 Å, Sb at 2.4 Å", "on_the_relaxed_bare_face": "each element's outermost atom lies at a depth of 0.0 Å for Sb and 1.1 Å for Cr", "space_group_note": "The group is that without the spins. The cell was relaxed in a magnetic order of lower symmetry.", "bare_work_function_eV": 5.01}, "film": {"formula": "ScPt", "space_group": "Pm-3m", "lattice_lengths_A": [3.282, 3.282, 3.282], "face": "(110)", "cells_in_the_ending": 1, "outer_planes_before_relaxing": "ScPt, ScPt at 2.3 Å", "on_the_relaxed_bare_face": "each element's outermost atom lies at a depth of 0.0 Å for Sc and 0.3 Å for Pt", "note": "The lattice lengths are the unstrained crystal's, and the bare levels the strained film's.", "bare_work_function_eV": 3.71}, "fit": "3 cells of ScPt(110) on 2 of CrSb(10-10), with [1-11] along [0001], in 45.8 Å² and 62 atoms; the film is strained by +3.5% and −3.2% in the plane and +0.0% along its normal", "values": {"work_of_separation_J_per_m2": 2.13, "shortest_distance_across_A": 2.65, "contact_potential_eV": -1.3}, "standard_errors": {}, "definitions": {"work_of_separation_J_per_m2": "The energy to part the interface into two relaxed slabs, with the film still strained.", "shortest_distance_across_A": "The shortest distance between an atom of the substrate and one of the film.", "contact_potential_eV": "The film's work function less the substrate's, on the bare faces that join."}, "search": ["the learned potential PET-MAD, with D3's dispersion, relaxed 32 placings, and has a work of separation of 2.29 J/m² for this one", "CrSb ends, before relaxing and in one cell of its face, in Sb, Cr₂ at 1.2 Å, Sb at 2.4 Å", "ScPt ends, before relaxing and in one cell of its face, in ScPt, ScPt at 2.3 Å", "the potential has no spin, and was given V in place of Cr", "in the search, magnetic CrSb kept its bulk's structure throughout"], "other_endings": [], "bonding": "shortest distance across 2.65 Å (Pt–Sb, the film's atom first); contacts within 1.17 times their covalent radii and 0.7 Å of both atoms' shortest: Pt–Sb 4.4 per nm² at 2.65 Å, Sc–Sb 8.7 per nm² at 2.91–2.99 Å, Sc–Cr 8.7 per nm² at 3.28–3.36 Å", "magnetism": ["bulk CrSb is antiferromagnetic, with 3.4 µB on Cr, which came lowest from 6 collinear starts in VASP's r²SCAN before it was relaxed, by 107 meV for each magnetic atom; longer and non-collinear orders weren't tried, and the real crystal's may differ", "in our DFT code's spheres, which differ from VASP's, its magnetic atoms nearest the interface have 3.2 to 3.3 µB on Cr, against 3.4 µB on Cr at the bare face; inside the slab they have 3.2 µB on Cr", "CrSb's cells are counted as magnetic ones, and its slab's moments needn't cancel", "with spins started as in the bulk, the joined cell has 0.0 µB, and its parts 0.0"], "moments_of_the_structures_atoms_bohr_magnetons": [-0.0, 3.42, -3.42, -0.0, -0.0, 3.21, -3.21, -0.0, 0.0, 3.15, -3.19, -0.0, -0.01, 3.32, -3.32, -0.01, -0.0, 3.42, -3.42, -0.0, 0.0, 3.21, -3.21, 0.0, 0.0, 3.19, -3.16, -0.0, 0.01, 3.2, -3.2, 0.02, -0.01, 0.01, -0.0, 0.0, -0.0, 0.03, -0.0, 0.04, -0.02, 0.02, -0.0, -0.0, -0.0, -0.0, -0.0, -0.0, -0.0, -0.04, -0.0, -0.0, 0.0, -0.01, 0.0, 0.0, 0.0, -0.03, 0.0, 0.0, 0.02, -0.02], "structure": {"cell_A": [[0.0, 5.501, 0.0], [-8.322, 0.0, 0.0], [0.0, 0.0, 38.4]], "symbols": "Sb Cr Cr Sb Sb Cr Cr Sb Sb Cr Cr Sb Sb Cr Cr Sb Sb Cr Cr Sb Sb Cr Cr Sb Sb Cr Cr Sb Sb Cr Cr Sb Sc Pt Sc Pt Sc Pt Sc Pt Sc Pt Sc Pt Sc Pt Sc Pt Sc Pt Sc Pt Sc Pt Sc Pt Sc Pt Sc Pt Sc Pt", "substrate_atoms": 32, "positions_from_the_learned_potential_A": [[-4.16, 1.38, 6.97], [-2.08, 0.0, 8.17], [-2.08, 2.75, 8.17], [-0.0, 4.13, 9.37], [-2.08, 1.38, 10.57], [-0.0, 0.0, 11.78], [-0.0, 2.75, 11.78], [-2.08, 4.13, 12.98], [-4.16, 1.38, 14.18], [-2.08, 0.0, 15.38], [-2.08, 2.75, 15.38], [-0.0, 4.13, 16.58], [-2.08, 1.38, 17.78], [-4.16, 0.0, 18.98], [-4.16, 2.75, 18.98], [-2.08, 4.13, 20.18], [-8.32, 1.38, 6.97], [-6.24, 0.0, 8.17], [-6.24, 2.75, 8.17], [-4.16, 4.13, 9.37], [-6.24, 1.38, 10.57], [-4.16, 0.0, 11.78], [-4.16, 2.75, 11.78], [-6.24, 4.13, 12.98], [-8.32, 1.38, 14.18], [-6.24, 0.0, 15.38], [-6.24, 2.75, 15.38], [-4.16, 4.13, 16.58], [-6.24, 1.38, 17.78], [0.0, 0.0, 18.98], [0.0, 2.75, 18.98], [-6.24, 4.13, 20.18], [-1.39, 2.25, 31.43], [-1.39, 4.99, 31.16], [-8.32, 4.08, 29.08], [-2.78, 3.16, 29.12], [-1.38, 2.25, 26.79], [-1.38, 5.0, 26.79], [-8.31, 4.1, 24.62], [-2.67, 3.11, 24.4], [-1.43, 2.04, 21.96], [-1.22, 4.99, 22.51], [-4.16, 4.08, 31.43], [-4.16, 1.32, 31.16], [-2.77, 0.41, 29.08], [-5.55, 5.0, 29.12], [-4.16, 4.09, 26.79], [-4.16, 1.34, 26.79], [-2.8, 0.39, 24.5], [-5.64, 5.08, 24.42], [-4.17, 4.08, 22.16], [-4.14, 1.33, 22.34], [-6.94, 0.41, 31.43], [-6.94, 3.16, 31.16], [-5.55, 2.24, 29.08], [-0.01, 1.33, 29.12], [-6.93, 0.42, 26.79], [-6.93, 3.17, 26.79], [-5.51, 2.29, 24.5], [-0.03, 1.36, 24.43], [-6.88, 0.64, 22.03], [-7.11, 3.2, 22.5]], "relaxed_positions_A": [[-4.16, 1.38, 6.97], [-2.08, 0.0, 8.17], [-2.08, 2.75, 8.17], [0.0, 4.13, 9.37], [-2.08, 1.38, 10.57], [0.0, 0.0, 11.78], [0.0, 2.75, 11.78], [-2.08, 4.13, 12.98], [-4.16, 1.38, 14.18], [-2.09, 0.0, 15.37], [-2.09, 2.75, 15.37], [0.0, 4.13, 16.54], [-2.11, 1.36, 17.75], [-4.2, 0.06, 19.1], [-4.12, 2.69, 19.09], [-2.01, 4.25, 19.97], [-8.32, 1.38, 6.97], [-6.24, 0.0, 8.17], [-6.24, 2.75, 8.17], [-4.16, 4.13, 9.37], [-6.24, 1.38, 10.57], [-4.16, 0.0, 11.78], [-4.16, 2.75, 11.78], [-6.24, 4.13, 12.98], [-8.32, 1.38, 14.18], [-6.23, -0.0, 15.36], [-6.23, 2.75, 15.37], [-4.16, 4.13, 16.62], [-6.21, 1.38, 17.75], [0.03, 0.08, 18.92], [-0.03, 2.67, 18.91], [-6.31, 3.99, 19.97], [-1.39, 2.26, 31.32], [-1.39, 5.0, 31.05], [-8.32, 4.09, 28.97], [-2.78, 3.17, 29.01], [-1.38, 2.27, 26.69], [-1.38, 5.02, 26.69], [-8.32, 4.11, 24.48], [-2.74, 3.17, 24.33], [-1.43, 2.14, 21.91], [-1.22, 5.08, 22.36], [-4.17, 4.09, 31.32], [-4.17, 1.34, 31.05], [-2.78, 0.42, 28.97], [-5.56, 5.01, 29.01], [-4.16, 4.1, 26.69], [-4.16, 1.35, 26.69], [-2.79, 0.43, 24.37], [-5.57, 5.05, 24.33], [-4.16, 4.1, 22.05], [-4.15, 1.36, 22.16], [-6.94, 0.42, 31.32], [-6.94, 3.17, 31.05], [-5.55, 2.26, 28.97], [-0.01, 1.34, 29.01], [-6.93, 0.43, 26.69], [-6.93, 3.18, 26.69], [-5.52, 2.28, 24.37], [0.0, 1.36, 24.36], [-6.88, 0.57, 21.93], [-7.1, 3.14, 22.36]], "largest_force_eV_per_A": 0.065}, "run_times": ["structure search with the learned potential PET-MAD and D3 (62 atoms): 86 s on 16 vCPUs (Intel Xeon).", "r²SCAN+rVV10 relaxation of a slab in our DFT code, 3 runs (30 to 62 atoms): 44 to 817 s each on 16 vCPUs (AMD EPYC, Intel Xeon).", "r²SCAN+rVV10 single point of a slab in our DFT code, 3 runs (30 to 62 atoms): 47 to 341 s each on 16 vCPUs (AMD EPYC, Intel Xeon)."]}